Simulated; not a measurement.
{"formula": "Ni9S8", "space_group": "Fm-3m", "property": "plasma frequency and Fermi velocity", "method": {"name": "r²SCAN", "program": "The DFT code and BoltzTraP2 26.3.1", "known_error": "In our tests on 28 metals, its plasma frequencies missed the measured ones by 13% in the median and were mostly too high, most of all in the magnets Fe and FeSn, at 1.7 and 2.6 times the measured."}, "notes": ["BoltzTraP2 interpolated the bands from 220 irreducible k-points. The sums over the Fermi surface are at 300 K, without spin–orbit coupling. The plasma frequency is Drude's, unscreened. All electrons are taken to have one mean free path λ, which isn't calculated. Correlations that make electrons heavier are left out.", "These are the figures of the magnetic order that is given, and can change much with that order.", "The remaining notes are on the crystal's structure and ground state.", "r²SCAN can give a metal moments that are too large, or that the real one lacks, and can choose the wrong order."], "caution": "The crystal's structure or ground state is in some doubt; see the notes after the results.", "structure": {"cell": {"a": 10.006}, "sites": [["Ni", "4a", 0, 0, 0], ["Ni", "32f", 0.3731, 0.3731, 0.3731], ["S", "8c", 0.25, 0.25, 0.25], ["S", "24e", 0.2428, 0, 0]], "relaxed_in": "r²SCAN", "starting_structure": "a guess, made by putting other elements into another crystal's structure, and relaxing or resizing it with learned potentials"}, "values": {"plasma_frequency_eV": 2.85, "rms_fermi_velocity_1e5_m_per_s": 2.46, "resistivity_times_mean_free_path_1e-16_ohm_m2": 16.5, "spin_polarisation_of_current_percent": 40}, "ground_state": {"method": "r²SCAN", "program": "dft", "energy_above_hull_meV_per_atom": 26, "magnetic_order": "ferromagnetic"}, "notes_on_the_results": {"notes": ["The mean plasma frequency is 2.38 eV for the majority spin and 1.56 eV for the minority spin, which add in squares. In these sums the two spins have 0.59 and 0.17 states per eV and atom, with root-mean-square velocities of 2.33 and 2.88 × 10⁵ m/s. With one relaxation time, the current's spin polarisation is 40%, in favour of the majority spin.", "The remaining notes are on the crystal's structure and ground state.", "Another structure of this formula, one from the Materials Project in space group C222, lies 9 meV per atom below the crystal."]}, "run_times": {"this_property": ["r²SCAN single point with band energies, 7 runs (17 atoms, 432 k-points, spin-polarised): from 13 s (bands at 84 k-points) to 2.5 min (bands at 320 k-points) on 16 vCPUs, summing to 6.0 min.", "BoltzTraP2, band interpolation and Boltzmann transport, 4 runs (17 atoms, 20 bands): from 6 s (20 irreducible k-points) to 9 s (84 irreducible k-points) on 4 vCPUs (Intel Xeon), summing to 29 s.", "Together these used 98 vCPU-minutes."]}}